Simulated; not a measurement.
{"formula": "KPbInF6", "space_group": "Imma", "property": "refractive index and optical absorption", "method": {"name": "r²SCAN by independent particles, moved to HSE06's gap, without excitons, local fields, phonons or spin–orbit coupling", "program": "dft", "known_error": "In our tests on 54 crystals with direct gaps over 1.2 eV, it missed the refractive index measured below the gap by 3% on average, while Abbe numbers were about a quarter too high, and absorption near the edge was often only half the measured."}, "notes": ["If p, d or f levels of Pb form a band edge, spin–orbit coupling mixes them, which can brighten a weak or forbidden transition, though not one that parity forbids, and can shrink the spread between polarisations.", "The onsets share the error of HSE06's gap. In our tests on ten halides of Tl or Pb, HSE06 without spin–orbit coupling missed the measured gap by 0.3 eV on average, either way.", "In our tests on five halides of Tl or Pb, HSE06's gap with the coupling was 0.4 to 1.0 eV narrower than the measured one.", "Coordinates of k are in the reciprocal axes of the conventional cell.", "The remaining notes are on the crystal's structure and ground state.", "Without spin–orbit coupling, the gap in r²SCAN of a halide of Tl or Pb is typically about 10% too narrow.", "With spin–orbit coupling a gap in r²SCAN is usually too narrow, so it needn't be nearer the real one than the gap without."], "caution": "Some of these results are doubtful; see the notes after them.", "values": {"refractive_index_at_long_wavelengths": 1.55, "electronic_permittivity": 2.39, "refractive_index_at_589_nm": 1.56, "refractive_index_at_589_nm_by_polarisation": {"along a": 1.58, "along b": 1.55, "along c": 1.57}, "birefringence_at_long_wavelengths": 0.022, "birefringence_at_589_nm": 0.024, "abbe_number": 44, "onset_of_direct_absorption_at_1_per_μm_eV": 5.65, "onset_above_band_gap_eV": 0.54, "onset_of_direct_absorption_at_10_per_μm_eV": 5.99, "direct_absorption_at_589_nm_per_μm": 0, "efficiency_of_an_ideal_solar_cell_0.5_μm_thick_by_direct_absorption_percent": 0.0}, "structure": {"cell": {"a": 7.74, "b": 7.792, "c": 10.723}, "sites": [["K", "4e", 0, 0.25, 0.6541], ["Pb", "4c", 0.25, 0.25, 0.25], ["In", "4a", 0, 0, 0], ["F", "4e", 0, 0.25, 0.0768], ["F", "4e", 0, 0.25, 0.3822], ["F", "16j", 0.1854, 0.0401, 0.8667]], "relaxed_in": "r²SCAN", "starting_structure": "a calculated one from the Alexandria database"}, "ground_state": {"method": "r²SCAN", "program": "dft", "energy_above_hull_meV_per_atom": 77, "magnetic_order": "none"}, "notes_on_the_results": {"notes": ["Every transition is moved up by 0.94 eV, which makes the least direct gap 5.14 eV, as in HSE06. The band gap in HSE06 is 5.11 eV, and without phonons nothing is absorbed between the two.", "The transition across r²SCAN's least direct gap, at the zone-boundary point k = (0, 0, 1), is weak: its Kane energy 2|p|²/m is 0.06 eV, as a mean over polarisations (0.19 along a, 0.00 along b and 0.00 along c). The first transition at that point whose mean Kane energy is 1 eV or more lies 1.38 eV higher.", "Direct absorption that is under 1 per μm, but can still matter in a thick piece, begins at the least direct gap of 5.14 eV.", "Some polarisation reaches 1 per μm at 5.30 eV, and at 5.93 eV all of them do, a spread of 0.62 eV. By axis, it is first reached at 5.30 eV along a, 5.93 eV along b and 5.74 eV along c.", "Up to 12 eV, the mean ε₂, smoothed by 0.1 eV, has peaks of 0.75 at 6.1 eV, 1.1 at 6.6 eV, 3.1 at 7.8 eV and 2.2 at 8.8 eV.", "Spin–orbit coupling, which is left out, narrows the least direct gap by 0.23 eV, and may move the onsets by as much."]}, "run_times": {"this_property": ["HSE06 single point with band energies (18 atoms, 16 k-points, bands at 3 k-points): 19 s on 16 vCPUs (Intel Xeon).", "r²SCAN single point with independent-particle optics (18 atoms, 4×4×4 k-mesh, 143 bands, k·p interpolation between the k-points): 77 s on 4 vCPUs (Intel Xeon).", "r²SCAN single point with independent-particle optics (18 atoms, 4×4×4 k-mesh, 1 k-point for the optics, 35 empty bands): 26 s on 4 vCPUs (Intel Xeon).", "Together these used 12 vCPU-minutes."]}}